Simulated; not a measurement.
{"material": "amorphous Ti₀.₈Zr₀.₂O₂ on SiGe₃", "family": "amorphous insulators on silicon, germanium and other cubic channels", "design": {"channel": "SiGe3", "host": "Ti", "guest": "Zr", "share": 0.2, "nitrogen": 0}, "what": "one periodic stack of amorphous Ti₀.₈Zr₀.₂O₂ and SiGe₃(001), with two interfaces", "formula": "Ti32Zr8Ge64O96Si24", "method": "A stack is periodic, with two abrupt interfaces on SiGe₃(001), and has no native oxide, interlayer, hydrogen or fixed charge. The insulator has just enough extra anions to take the electrons of the faces' cut bonds. The channel is an unstrained, ordered cell of eight atoms, and not a random alloy. The insulator was melted and quenched between the faces by the learned potential PET-MAD, with every mass set to 25 u, under restraints that keep the channel whole, its back bonds free of anions, the anions apart and the film unpolarised. Then r²SCAN relaxed it for up to about eight steps at one k-point, with the channel's inner planes held, and lined up the two sides by the potentials at their atoms. The insulator's edges are medians over 6 cells of the glass alone, which PET-MAD quenched and r²SCAN relaxed. They are from PBE0 with 1/ε∞ of exact exchange, in one snapshot of PET-MAD's zero-point and 300 K vibrations. The channel's edges are HSE06's at r²SCAN's lattice, with the valence edge raised as spin–orbit coupling raises r²SCAN's. The code is our DFT code, but for the channel's lattice and spin–orbit shift and the glass's ε∞, which are VASP's.", "check_against_measurements": {"summary": "This method failed its check, against internal photoemission from one group on 12 channels and photoemission from seven groups on silicon. Between channels, a change in the insulator's conduction edge over the channel's valence edge was 0.68 eV off (root mean square), where 0.5 was allowed and predicting no change gives 0.70. A change of insulator was 0.69 eV off for electrons, against 0.64, and 0.87 for holes, against 0.92. Without silica, both were about twice as far off as predicting no change. Against internal photoemission, the conduction edges of insulators other than silica lay 0.5 eV too low on silicon, on average, and 0.5 eV too high on germanium. Barriers for holes were 0.7 eV too high on average, and Al₂O₃'s and HfO₂'s on silicon 0.9 to 2.3 eV too high. Nine of the alloy channels weren't compared, SiGe among them. The channel's gap, which the barrier for electrons subtracts, is unchecked, as are the density, the permittivity and the bonds.", "properties": {}}, "caveats": ["The potential feels no long-range field, and it sets where the ions near the interface end up, and so the interface's dipole. Melting eight pairs again in r²SCAN moved their mean barriers by up to 0.7 eV, and the standard errors leave that out.", "A stack has a gap if r²SCAN gives it over 0.3 eV at its one k-point. The others are averaged in, and the mean is unsound if they are the majority.", "By our own rule, a cell is partly crystallised if its cations' strongest Bragg peak is over half a perfect crystal's. Glassy ones have 0.15 to 0.4 of it, and some lie between.", "The hybrid's gaps of these glasses can miss those of real films by about 2 eV either way. Silica's is 9.9 eV against a measured 8.9 (Afanas'ev and Stesmans, 2000)."], "this_stack": {"electron_barrier_ev": 1.104, "hole_barrier_ev": 2.858, "r2scan_gap_at_one_k_point_ev": 1.169}, "mean_of_all_stacks": {"electron_barrier_ev": 0.874, "hole_barrier_ev": 3.089, "percent_with_a_gap": 90.0}, "partly_crystallised": false, "strongest_bragg_peak_of_the_cations": 0.211, "mean_atom_of_the_channel_faces": {"bonds_to_insulator_anions": 2.0, "bonds_to_insulator_cations": 0.062, "bonds_along_the_face": 0.0, "share_with_under_four_bonds": 0.0}, "largest_force_left_ev_angstrom": 0.093, "quench_ps": 14.4, "structure_from_learned_potential": {"lattice_angstrom": [[11.229, 0.0, 0.0], [0.0, 11.229, 0.0], [0.0, 0.0, 30.877]], "sites_fractional": [["Ge", 0.008, 0.0049, 0.4487], ["Ge", 0.274, 0.264, 0.4531], ["Ge", 0.0207, 0.5169, 0.4477], ["Ge", 0.2436, 0.7195, 0.4528], ["Ge", 0.5337, 0.0275, 0.4582], ["Ge", 0.75, 0.2345, 0.4543], ["Ge", 0.488, 0.4895, 0.4509], ["Ge", 0.7396, 0.7543, 0.4636], ["Ge", 0.3804, 0.117, 0.4105], ["Ge", 0.3786, 0.6217, 0.4036], ["Ge", 0.8694, 0.1164, 0.4043], ["Ge", 0.8702, 0.6364, 0.4115], ["Si", 0.1299, 0.3689, 0.4078], ["Si", 0.1376, 0.8724, 0.4103], ["Si", 0.639, 0.381, 0.4114], ["Si", 0.6343, 0.8833, 0.4119], ["Si", 0.2534, 0.998, 0.3652], ["Si", 0.2478, 0.4962, 0.3629], ["Si", 0.7455, 0.9956, 0.3621], ["Si", 0.7535, 0.5044, 0.3655], ["Ge", 0.9997, 0.2497, 0.3641], ["Ge", 0.0037, 0.7548, 0.3654], ["Ge", 0.5062, 0.2536, 0.3665], ["Ge", 0.5068, 0.7585, 0.3655], ["Ge", 0.1264, 0.1236, 0.3182], ["Ge", 0.3736, 0.3764, 0.3182], ["Ge", 0.1264, 0.6236, 0.3182], ["Ge", 0.3736, 0.8764, 0.3182], ["Ge", 0.6264, 0.1236, 0.3182], ["Ge", 0.8736, 0.3764, 0.3182], ["Ge", 0.6264, 0.6236, 0.3182], ["Ge", 0.8736, 0.8764, 0.3182], ["Ge", 0.0014, 0.9986, 0.2717], ["Ge", 0.2486, 0.2514, 0.2717], ["Ge", 0.0014, 0.4986, 0.2717], ["Ge", 0.2486, 0.7514, 0.2717], ["Ge", 0.5014, 0.9986, 0.2717], ["Ge", 0.7486, 0.2514, 0.2717], ["Ge", 0.5014, 0.4986, 0.2717], ["Ge", 0.7486, 0.7514, 0.2717], ["Ge", 0.3736, 0.1236, 0.2263], ["Ge", 0.3736, 0.6236, 0.2263], ["Ge", 0.8736, 0.1236, 0.2263], ["Ge", 0.8736, 0.6236, 0.2263], ["Si", 0.1264, 0.3764, 0.2263], ["Si", 0.1264, 0.8764, 0.2263], ["Si", 0.6264, 0.3764, 0.2263], ["Si", 0.6264, 0.8764, 0.2263], ["Si", 0.2486, 0.9986, 0.1818], ["Si", 0.2486, 0.4986, 0.1818], ["Si", 0.7486, 0.9986, 0.1818], ["Si", 0.7486, 0.4986, 0.1818], ["Ge", 0.0014, 0.2514, 0.1818], ["Ge", 0.0014, 0.7514, 0.1818], ["Ge", 0.5014, 0.2514, 0.1818], ["Ge", 0.5014, 0.7514, 0.1818], ["Ge", 0.1264, 0.1236, 0.1364], ["Ge", 0.3736, 0.3764, 0.1364], ["Ge", 0.1264, 0.6236, 0.1364], ["Ge", 0.3736, 0.8764, 0.1364], ["Ge", 0.6264, 0.1236, 0.1364], ["Ge", 0.8736, 0.3764, 0.1364], ["Ge", 0.6264, 0.6236, 0.1364], ["Ge", 0.8736, 0.8764, 0.1364], ["Ge", 0.9981, 0.0015, 0.0886], ["Ge", 0.2475, 0.2537, 0.0878], ["Ge", 0.0049, 0.497, 0.089], ["Ge", 0.2485, 0.7531, 0.0917], ["Ge", 0.5034, 0.9948, 0.09], ["Ge", 0.7484, 0.2506, 0.0907], ["Ge", 0.4999, 0.5009, 0.0882], ["Ge", 0.7463, 0.7527, 0.0871], ["Ge", 0.3741, 0.1188, 0.0471], ["Ge", 0.3665, 0.6274, 0.045], ["Ge", 0.8603, 0.1178, 0.0435], ["Ge", 0.8761, 0.622, 0.0451], ["Si", 0.1307, 0.3812, 0.0397], ["Si", 0.1321, 0.8808, 0.0471], ["Si", 0.631, 0.3773, 0.0455], ["Si", 0.6216, 0.8773, 0.0399], ["Si", 0.2659, 0.9863, 0.0017], ["Si", 0.2293, 0.5348, 0.9964], ["Si", 0.7182, 0.0197, 0.994], ["Si", 0.7711, 0.4808, 0.002], ["Ge", 0.9722, 0.268, 0.0025], ["Ge", 0.0222, 0.7399, 0.0045], ["Ge", 0.5177, 0.2306, 0.005], ["Ge", 0.4664, 0.7704, 0.9963], ["O", 0.7118, 0.4938, 0.7502], ["O", 0.5024, 0.6942, 0.8585], ["O", 0.0718, 0.5536, 0.7387], ["Ti", 0.1887, 0.7313, 0.629], ["Ti", 0.5993, 0.4058, 0.7727], ["O", 0.5094, 0.492, 0.9065], ["O", 0.3466, 0.2222, 0.791], ["O", 0.0902, 0.0874, 0.7941], ["O", 0.8586, 0.684, 0.7105], ["O", 0.2642, 0.7904, 0.9031], ["O", 0.9731, 0.4784, 0.5008], ["Ti", 0.3027, 0.9926, 0.6813], ["O", 0.8342, 0.8342, 0.6195], ["O", 0.8373, 0.257, 0.5025], ["Zr", 0.8847, 0.5181, 0.7384], ["Ti", 0.3695, 0.2794, 0.7326], ["Zr", 0.9664, 0.0549, 0.8443], ["O", 0.7173, 0.5321, 0.8744], ["Zr", 0.8017, 0.1565, 0.6133], ["O", 0.5776, 0.8636, 0.5886], ["O", 0.9457, 0.4067, 0.883], ["O", 0.145, 0.0998, 0.5539], ["O", 0.7252, 0.3123, 0.9123], ["O", 0.2553, 0.6246, 0.6654], ["Zr", 0.617, 0.6114, 0.5376], ["O", 0.6175, 0.6568, 0.4729], ["Ti", 0.86, 0.3918, 0.5393], ["O", 0.53, 0.2912, 0.7386], ["O", 0.3523, 0.4227, 0.704], ["O", 0.1314, 0.6155, 0.4715], ["Zr", 0.1189, 0.6373, 0.7959], ["O", 0.3203, 0.1619, 0.6941], ["O", 0.4692, 0.5109, 0.5079], ["O", 0.0312, 0.29, 0.5454], ["Zr", 0.9233, 0.8604, 0.5563], ["Ti", 0.8556, 0.8324, 0.9188], ["O", 0.6657, 0.3392, 0.8215], ["Ti", 0.2901, 0.9346, 0.8785], ["O", 0.9843, 0.2396, 0.637], ["O", 0.3031, 0.9442, 0.8195], ["O", 0.6222, 0.1242, 0.9828], ["Ti", 0.0042, 0.1347, 0.5289], ["O", 0.9718, 0.8199, 0.9599], ["O", 0.2752, 0.6049, 0.7545], ["Ti", 0.8837, 0.2622, 0.9037], ["O", 0.1238, 0.997, 0.8828], ["O", 0.1995, 0.6535, 0.5757], ["Zr", 0.1498, 0.2408, 0.6661], ["O", 0.211, 0.3054, 0.9161], ["O", 0.3061, 0.5124, 0.9527], ["O", 0.3805, 0.3755, 0.4405], ["O", 0.8292, 0.1461, 0.869], ["O", 0.1065, 0.4257, 0.6605], ["O", 0.4835, 0.7015, 0.9443], ["O", 0.9529, 0.9588, 0.5007], ["Ti", 0.214, 0.5103, 0.7035], ["O", 0.6362, 0.7762, 0.6787], ["O", 0.7634, 0.7803, 0.5204], ["O", 0.0233, 0.159, 0.7169], ["Ti", 0.6754, 0.7754, 0.6215], ["Ti", 0.199, 0.3001, 0.5538], ["O", 0.671, 0.8939, 0.8302], ["Ti", 0.5734, 0.8358, 0.8718], ["O", 0.4577, 0.6342, 0.5732], ["Ti", 0.9546, 0.402, 0.6344], ["O", 0.7016, 0.5576, 0.9653], ["O", 0.9198, 0.6008, 0.8023], ["O", 0.6918, 0.6365, 0.5967], ["Ti", 0.1762, 0.9479, 0.7825], ["O", 0.0432, 0.2065, 0.8727], ["Ti", 0.6252, 0.3805, 0.8753], ["O", 0.3093, 0.114, 0.8837], ["O", 0.816, 0.3286, 0.5937], ["O", 0.4546, 0.9499, 0.6919], ["O", 0.5021, 0.9789, 0.5107], ["O", 0.4835, 0.7618, 0.76], ["O", 0.2743, 0.8679, 0.6383], ["O", 0.2185, 0.4633, 0.5388], ["Ti", 0.9117, 0.7925, 0.6759], ["O", 0.8954, 0.6772, 0.8974], ["O", 0.1245, 0.6286, 0.9841], ["O", 0.3222, 0.7246, 0.5024], ["Ti", 0.2071, 0.9919, 0.5939], ["Zr", 0.3493, 0.638, 0.8933], ["Ti", 0.6278, 0.6117, 0.9168], ["Ti", 0.6858, 0.0253, 0.7981], ["O", 0.0817, 0.5607, 0.8559], ["O", 0.7299, 0.4751, 0.5277], ["O", 0.2386, 0.2797, 0.6084], ["O", 0.0936, 0.8149, 0.7936], ["O", 0.1701, 0.0631, 0.6448], ["O", 0.0448, 0.7303, 0.6546], ["O", 0.8676, 0.3836, 0.984], ["Ti", 0.1281, 0.3998, 0.8677], ["O", 0.9897, 0.7075, 0.5366], ["O", 0.7759, 0.9578, 0.9528], ["O", 0.18, 0.3184, 0.7302], ["O", 0.6866, 0.7725, 0.9103], ["O", 0.9703, 0.4981, 0.5823], ["O", 0.2877, 0.4712, 0.8735], ["Ti", 0.5571, 0.8565, 0.7204], ["O", 0.9899, 0.2061, 0.9494], ["O", 0.4394, 0.295, 0.9615], ["O", 0.3705, 0.0238, 0.5869], ["O", 0.291, 0.2449, 0.5091], ["Ti", 0.9013, 0.5616, 0.8601], ["Ti", 0.0681, 0.2613, 0.7679], ["Ti", 0.4031, 0.6425, 0.7882], ["O", 0.0682, 0.1376, 0.472], ["O", 0.2869, 0.6717, 0.8298], ["Ti", 0.1582, 0.1406, 0.9126], ["O", 0.938, 0.9253, 0.7084], ["O", 0.201, 0.0637, 0.9647], ["O", 0.5555, 0.1061, 0.818], ["Ti", 0.8888, 0.0715, 0.7217], ["O", 0.4821, 0.5028, 0.7931], ["O", 0.8474, 0.0691, 0.7846], ["Ti", 0.0685, 0.573, 0.5439], ["Ti", 0.5231, 0.0061, 0.569], ["O", 0.4677, 0.2928, 0.8722], ["O", 0.6573, 0.9666, 0.7454], ["O", 0.225, 0.9397, 0.7274], ["Ti", 0.3377, 0.5977, 0.5402], ["O", 0.9022, 0.9095, 0.8724], ["O", 0.6411, 0.106, 0.5902], ["O", 0.1405, 0.3495, 0.8151], ["O", 0.361, 0.8882, 0.984], ["O", 0.8679, 0.4495, 0.6775], ["Ti", 0.3674, 0.3714, 0.9168], ["O", 0.7969, 0.1133, 0.6763], ["O", 0.0914, 0.8777, 0.5831], ["Ti", 0.4163, 0.165, 0.8381], ["O", 0.6344, 0.1423, 0.4738], ["O", 0.94, 0.3476, 0.7645], ["O", 0.9003, 0.0582, 0.572], ["O", 0.4587, 0.9355, 0.8877]]}, "structure_after_r2scan": {"lattice_angstrom": [[11.229, 0.0, 0.0], [0.0, 11.229, 0.0], [0.0, 0.0, 30.877]], "sites_fractional": [["Ge", 0.0194, 0.0147, 0.4463], ["Ge", 0.2591, 0.2591, 0.4521], ["Ge", 0.0119, 0.5173, 0.4473], ["Ge", 0.236, 0.7181, 0.4536], ["Ge", 0.5273, 0.0289, 0.4563], ["Ge", 0.7478, 0.2283, 0.4533], ["Ge", 0.4731, 0.478, 0.4482], ["Ge", 0.7335, 0.7609, 0.4632], ["Ge", 0.373, 0.1172, 0.4104], ["Ge", 0.373, 0.6234, 0.4039], ["Ge", 0.8693, 0.1136, 0.4038], ["Ge", 0.8637, 0.6378, 0.4121], ["Si", 0.122, 0.3709, 0.408], ["Si", 0.1379, 0.8727, 0.4099], ["Si", 0.6375, 0.3794, 0.4122], ["Si", 0.6278, 0.8833, 0.4115], ["Si", 0.2531, 0.9966, 0.3638], ["Si", 0.2453, 0.4947, 0.3628], ["Si", 0.7442, 0.9933, 0.3617], ["Si", 0.7509, 0.5033, 0.3653], ["Ge", 0.9977, 0.2492, 0.3632], ["Ge", 0.001, 0.7541, 0.3655], ["Ge", 0.5037, 0.2522, 0.3666], ["Ge", 0.5038, 0.757, 0.3647], ["Ge", 0.1264, 0.1236, 0.3182], ["Ge", 0.3736, 0.3764, 0.3182], ["Ge", 0.1264, 0.6236, 0.3182], ["Ge", 0.3736, 0.8764, 0.3182], ["Ge", 0.6264, 0.1236, 0.3182], ["Ge", 0.8736, 0.3764, 0.3182], ["Ge", 0.6264, 0.6236, 0.3182], ["Ge", 0.8736, 0.8764, 0.3182], ["Ge", 0.0014, 0.9986, 0.2717], ["Ge", 0.2486, 0.2514, 0.2717], ["Ge", 0.0014, 0.4986, 0.2717], ["Ge", 0.2486, 0.7514, 0.2717], ["Ge", 0.5014, 0.9986, 0.2717], ["Ge", 0.7486, 0.2514, 0.2717], ["Ge", 0.5014, 0.4986, 0.2717], ["Ge", 0.7486, 0.7514, 0.2717], ["Ge", 0.3736, 0.1236, 0.2263], ["Ge", 0.3736, 0.6236, 0.2263], ["Ge", 0.8736, 0.1236, 0.2263], ["Ge", 0.8736, 0.6236, 0.2263], ["Si", 0.1264, 0.3764, 0.2263], ["Si", 0.1264, 0.8764, 0.2263], ["Si", 0.6264, 0.3764, 0.2263], ["Si", 0.6264, 0.8764, 0.2263], ["Si", 0.2486, 0.9986, 0.1818], ["Si", 0.2486, 0.4986, 0.1818], ["Si", 0.7486, 0.9986, 0.1818], ["Si", 0.7486, 0.4986, 0.1818], ["Ge", 0.0014, 0.2514, 0.1818], ["Ge", 0.0014, 0.7514, 0.1818], ["Ge", 0.5014, 0.2514, 0.1818], ["Ge", 0.5014, 0.7514, 0.1818], ["Ge", 0.1264, 0.1236, 0.1364], ["Ge", 0.3736, 0.3764, 0.1364], ["Ge", 0.1264, 0.6236, 0.1364], ["Ge", 0.3736, 0.8764, 0.1364], ["Ge", 0.6264, 0.1236, 0.1364], ["Ge", 0.8736, 0.3764, 0.1364], ["Ge", 0.6264, 0.6236, 0.1364], ["Ge", 0.8736, 0.8764, 0.1364], ["Ge", 0.9978, 0.0015, 0.0891], ["Ge", 0.2473, 0.2536, 0.0882], ["Ge", 0.0038, 0.4975, 0.0892], ["Ge", 0.2486, 0.7532, 0.0914], ["Ge", 0.502, 0.9952, 0.09], ["Ge", 0.749, 0.2494, 0.0907], ["Ge", 0.4998, 0.5005, 0.0887], ["Ge", 0.7456, 0.7526, 0.0877], ["Ge", 0.3722, 0.119, 0.0463], ["Ge", 0.3671, 0.6262, 0.0445], ["Ge", 0.8608, 0.1164, 0.0425], ["Ge", 0.8738, 0.6218, 0.0446], ["Si", 0.1296, 0.3809, 0.0394], ["Si", 0.1301, 0.8808, 0.0465], ["Si", 0.6292, 0.3757, 0.0454], ["Si", 0.6201, 0.8761, 0.0398], ["Si", 0.2652, 0.9848, 0.0012], ["Si", 0.227, 0.5356, 0.9971], ["Si", 0.7162, 0.0187, 0.9945], ["Si", 0.7692, 0.4783, 0.0022], ["Ge", 0.9709, 0.2685, 0.0028], ["Ge", 0.0208, 0.7393, 0.0045], ["Ge", 0.5181, 0.2294, 0.0048], ["Ge", 0.4642, 0.7704, 0.996], ["O", 0.704, 0.491, 0.7486], ["O", 0.4984, 0.6958, 0.8576], ["O", 0.0663, 0.5405, 0.7381], ["Ti", 0.1598, 0.7425, 0.6251], ["Ti", 0.5903, 0.4049, 0.771], ["O", 0.5048, 0.4938, 0.906], ["O", 0.3415, 0.2257, 0.7888], ["O", 0.083, 0.078, 0.7937], ["O", 0.8612, 0.6725, 0.7114], ["O", 0.2566, 0.7853, 0.9007], ["O", 0.9573, 0.4769, 0.4997], ["Ti", 0.303, 0.9873, 0.6781], ["O", 0.8196, 0.8472, 0.6112], ["O", 0.8398, 0.2444, 0.5015], ["Zr", 0.879, 0.5066, 0.738], ["Ti", 0.3633, 0.2779, 0.7295], ["Zr", 0.9588, 0.0529, 0.8444], ["O", 0.7117, 0.5317, 0.8737], ["Zr", 0.7966, 0.1467, 0.6127], ["O", 0.5554, 0.8581, 0.5855], ["O", 0.9418, 0.4053, 0.8831], ["O", 0.1436, 0.107, 0.5529], ["O", 0.7198, 0.3134, 0.9117], ["O", 0.2222, 0.6298, 0.6625], ["Zr", 0.5946, 0.5762, 0.5392], ["O", 0.6236, 0.6658, 0.4856], ["Ti", 0.8534, 0.3813, 0.5385], ["O", 0.524, 0.2927, 0.7355], ["O", 0.3373, 0.4183, 0.6998], ["O", 0.1204, 0.6164, 0.4722], ["Zr", 0.1144, 0.629, 0.7941], ["O", 0.321, 0.1561, 0.6919], ["O", 0.4487, 0.5003, 0.5049], ["O", 0.0263, 0.2913, 0.5453], ["Zr", 0.9174, 0.8683, 0.5518], ["Ti", 0.8511, 0.8323, 0.919], ["O", 0.655, 0.3406, 0.8204], ["Ti", 0.2806, 0.9312, 0.8771], ["O", 0.9778, 0.2311, 0.6367], ["O", 0.2892, 0.9281, 0.8182], ["O", 0.621, 0.1232, 0.9819], ["Ti", 0.0008, 0.1376, 0.5258], ["O", 0.9692, 0.8157, 0.9587], ["O", 0.2684, 0.6089, 0.7498], ["Ti", 0.8789, 0.2619, 0.9046], ["O", 0.1159, 0.9953, 0.8832], ["O", 0.18, 0.6502, 0.5751], ["Zr", 0.1438, 0.2347, 0.6647], ["O", 0.207, 0.304, 0.9156], ["O", 0.3024, 0.5112, 0.9528], ["O", 0.3635, 0.3726, 0.4355], ["O", 0.8247, 0.1459, 0.8699], ["O", 0.0951, 0.419, 0.6593], ["O", 0.4808, 0.7028, 0.9432], ["O", 0.9772, 0.9705, 0.4996], ["Ti", 0.2004, 0.5109, 0.6993], ["O", 0.6737, 0.7916, 0.6756], ["O", 0.7824, 0.8342, 0.5102], ["O", 0.017, 0.1462, 0.7167], ["Ti", 0.6691, 0.7824, 0.6146], ["Ti", 0.1942, 0.2951, 0.5534], ["O", 0.6597, 0.8935, 0.8307], ["Ti", 0.5648, 0.836, 0.8734], ["O", 0.4382, 0.6062, 0.5752], ["Ti", 0.9436, 0.3928, 0.6335], ["O", 0.6999, 0.5552, 0.965], ["O", 0.9147, 0.5905, 0.8013], ["O", 0.6825, 0.6399, 0.5913], ["Ti", 0.1679, 0.939, 0.7797], ["O", 0.0385, 0.206, 0.8718], ["Ti", 0.6193, 0.3825, 0.8749], ["O", 0.2987, 0.1141, 0.8789], ["O", 0.8085, 0.3171, 0.5932], ["O", 0.4575, 0.936, 0.6848], ["O", 0.4894, 0.9836, 0.509], ["O", 0.4871, 0.7563, 0.753], ["O", 0.2647, 0.8648, 0.6364], ["O", 0.2019, 0.4604, 0.5383], ["Ti", 0.8755, 0.7906, 0.6759], ["O", 0.8885, 0.6767, 0.896], ["O", 0.123, 0.629, 0.9837], ["O", 0.3132, 0.721, 0.5035], ["Ti", 0.2036, 0.9951, 0.5916], ["Zr", 0.3459, 0.6357, 0.8911], ["Ti", 0.6256, 0.6117, 0.9173], ["Ti", 0.6742, 0.0244, 0.7985], ["O", 0.0773, 0.5596, 0.8557], ["O", 0.7136, 0.4471, 0.5266], ["O", 0.2339, 0.2778, 0.6084], ["O", 0.0858, 0.8046, 0.7888], ["O", 0.165, 0.0586, 0.6442], ["O", 0.0129, 0.7488, 0.6484], ["O", 0.8653, 0.382, 0.9829], ["Ti", 0.1229, 0.3971, 0.8669], ["O", 0.9711, 0.7039, 0.5383], ["O", 0.774, 0.9582, 0.9527], ["O", 0.1727, 0.3058, 0.7288], ["O", 0.6823, 0.7728, 0.9107], ["O", 0.9525, 0.492, 0.5818], ["O", 0.2819, 0.4702, 0.873], ["Ti", 0.5631, 0.8543, 0.7156], ["O", 0.9882, 0.2055, 0.9492], ["O", 0.4372, 0.2931, 0.9611], ["O", 0.3671, 0.0296, 0.5888], ["O", 0.2891, 0.2486, 0.508], ["Ti", 0.898, 0.5596, 0.8598], ["Ti", 0.064, 0.2518, 0.7673], ["Ti", 0.3956, 0.6437, 0.7828], ["O", 0.076, 0.1511, 0.4693], ["O", 0.2838, 0.6646, 0.8265], ["Ti", 0.1516, 0.1398, 0.9122], ["O", 0.9144, 0.9157, 0.7101], ["O", 0.204, 0.0622, 0.9629], ["O", 0.5472, 0.1078, 0.8186], ["Ti", 0.8783, 0.0673, 0.7223], ["O", 0.4713, 0.5038, 0.7893], ["O", 0.8358, 0.0665, 0.7853], ["Ti", 0.0507, 0.5704, 0.5438], ["Ti", 0.5147, 0.0063, 0.5668], ["O", 0.4603, 0.2967, 0.8723], ["O", 0.642, 0.9701, 0.7452], ["O", 0.231, 0.9368, 0.7261], ["Ti", 0.3178, 0.5901, 0.5403], ["O", 0.8949, 0.9079, 0.8714], ["O", 0.6373, 0.0972, 0.5888], ["O", 0.133, 0.3497, 0.8137], ["O", 0.3593, 0.887, 0.9829], ["O", 0.857, 0.4376, 0.6772], ["Ti", 0.3615, 0.3722, 0.9183], ["O", 0.7886, 0.1091, 0.6764], ["O", 0.0958, 0.8772, 0.5791], ["Ti", 0.4087, 0.1732, 0.8374], ["O", 0.625, 0.146, 0.4724], ["O", 0.9335, 0.335, 0.7633], ["O", 0.899, 0.0612, 0.569], ["O", 0.448, 0.9366, 0.8872]]}, "definitions": "The barrier for holes is the channel's valence edge less the insulator's, and that for electrons is the insulator's conduction edge less the channel's. By our own rule, the glass's valence edge passes over one filled level for every 20 anions, which in oxides usually puts it 0.2 to 0.7 eV under the highest, and with nitrogen can put it further. Its conduction edge passes over up to as many empty levels that are spread over fewer than ten atoms.", "run_times": ["r²SCAN and HSE06 on the channel's crystal in our DFT code (8 atoms): 227 s on 16 vCPUs (AMD EPYC).", "melt, quench and vibrations of the glass with PET-MAD, 6 runs (105 atoms): 916 to 2,461 s each on 4 vCPUs (AMD EPYC, Intel Xeon).", "r²SCAN relaxation of the glass in our DFT code, 6 runs (105 atoms): 199 to 940 s each on 16 vCPUs (AMD EPYC, Intel Xeon).", "levels of the glass in our DFT code, once with HSE06 and twice with dielectric-dependent PBE0, 6 runs (105 atoms): 274 to 733 s each on 16 vCPUs (AMD EPYC, Intel Xeon).", "melt and quench of the insulator on the channel with PET-MAD, 10 runs (224 atoms): 1,045 to 4,092 s each on 16 vCPUs (AMD EPYC).", "r²SCAN relaxation of the stack in our DFT code, 10 runs (224 atoms): 155 to 643 s each on 16 vCPUs (AMD EPYC, Intel Xeon)."]}